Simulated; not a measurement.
{"formula": "Tl2Te3", "space_group": "Cc", "property": "relaxed structure and ground state", "method": {"name": "SCAN", "program": "VASP 6.6.1", "in_general": "The crystal is relaxed with density functional theory in VASP, a plane-wave PAW code, using SCAN, a meta-GGA functional, with spin. DFT starts from a learned potential's guess (PET-MAD or PET-OMat) where that lies near the starting structure, and from the starting structure too where the guess goes far. A few collinear magnetic orders are tried wherever a moment survives, and the relaxation keeps the starting symmetry unless such an order lowers it. All this is at 0 K, for perfectly ordered crystals, without zero-point energy, spin–orbit coupling, a Hubbard U or long-range dispersion forces. VASP gives the energies, forces and stresses, and our own optimiser moves the atoms and the cell, with the stress corrected for the finite cutoff.", "caveats": ["Spin–orbit coupling, which is left out, may narrow or close this gap. In our tests on 202 insulators with thallium, pooled over methods from PBE and r²SCAN to hybrids and G₀W₀, it took 0.15 eV off the gap in the median, and up to 1.0."]}, "structure": {"cell": {"a": 11.987, "b": 6.756, "c": 10.28, "beta": 121.58}, "sites": [["Tl", "4a", 0, -0.0067, 0], ["Tl", "4a", 0.0789, 0.4229, 0.7568], ["Te", "4a", 0.2742, 0.2286, 0.5257], ["Te", "4a", 0.2908, 0.3572, 0.144], ["Te", "4a", 0.324, 0.038, 0.802]], "relaxed_in": "SCAN", "starting_structure": "a calculated one from the Materials Project", "before_relaxation": {"space_group": "Cc", "cell": {"a": 12.097, "b": 6.817, "c": 10.457, "beta": 122.33}, "sites": [["Tl", "4a", 0, 0.005, 0], ["Tl", "4a", 0.0784, 0.4161, 0.7489], ["Te", "4a", 0.2714, 0.2302, 0.5261], ["Te", "4a", 0.2907, 0.3603, 0.1401], ["Te", "4a", 0.3293, 0.0441, 0.7971]]}}, "values": {"volume_Å3_per_atom": 35.46, "density_g_per_cm3": 7.41, "formation_energy_eV_per_atom": -0.166, "band_gap_eV": 0.44, "least_direct_gap_eV": 0.7, "magnetic_order": "none"}, "notes_on_the_results": {"notes": ["Relaxed Tl₂Te₃: space group Cc, 10 atoms in the primitive cell, 35.46 Å³ per atom, 7.41 g/cm³", "Neighbours: Tl1 has 7 Te at 3.33 to 3.87 Å and 1 Tl at 3.63 Å [1 more Te at 4.20 Å]. Tl2 has 8 Te at 3.41 to 4.04 Å and 1 Tl at 3.63 Å [1 more Te at 4.32 Å]. Te1 has 3 Te (1 at 2.88, 1 at 3.02 and 1 at 3.21 Å) and 4 Tl at 3.42 to 3.76 Å. Te2 has 2 Te at 3.02 and 3.04 Å and 6 Tl at 3.33 to 3.87 Å. Te3 has 3 Te (1 at 2.88, 1 at 3.04 and 1 at 3.21 Å) and 5 Tl at 3.41 to 4.04 Å.", "DFT ends in this structure both from the starting structure and from a learned potential's guess.", "Formation energy: −0.166 eV per atom, from hcp Tl (space group P6_3/mmc) and trigonal Te (space group P3_121).", "Magnetism: no moments survive from a start with parallel spins.", "Band gap (SCAN): 0.44 eV, indirect, from a point near k = (0.97, 0, −0.67) to a point near k = (0, 0.44, 0). The least direct gap is 0.70 eV, at a point near k = (0.07, 0.53, 0.01). Spin–orbit coupling, which is left out, may narrow or close this gap. In our tests on 202 insulators with thallium, pooled over methods from PBE and r²SCAN to hybrids and G₀W₀, it took 0.15 eV off the gap in the median, and up to 1.0. Here k is in the reciprocal axes of the conventional cell."]}, "run_times": {"this_calculation": ["VASP, SCAN single point, 2 runs (10 atoms, spin-polarised, light settings): 4.7 min (12 k-points) and 6.7 min (15 k-points) on 4 vCPUs (AMD EPYC).", "The learned potential PET-OMat, finite-difference Hessian to precondition DFT's relaxation, 4 runs (10 atoms): 9 to 14 s each on 4 vCPUs, summing to 42 s.", "VASP, SCAN relaxation, 4 runs (10 atoms): from 3.6 min (12 k-points, 5 steps) to 16 min (36 k-points, 9 steps) on 16 vCPUs (AMD EPYC), summing to 39 min.", "VASP, SCAN single point with band energies (10 atoms, 60 k-points, bands at 239 k-points): 16 min on 16 vCPUs (AMD EPYC).", "Together these used 15 vCPU-hours."]}}